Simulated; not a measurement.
{"property": "adsorption energy beyond DFT", "adsorbate": "ZrCl4", "adsorbate_name": "zirconium tetrachloride", "adsorbate_formula": "Cl4Zr", "surface": "TiN(111), with a full layer of NH in the places of the next N", "series": ["Adsorption of compounds of Zr on TiN(111), with a full layer of NH in the places of the next N, changing the ligands", "Adsorption of the compounds MCl4 on TiN(111), with a full layer of NH in the places of the next N, changing the central atom M", "Adsorption of ZrCl4 on NHx-ended nitrides, changing the nitride", "Adsorption of ZrCl4 on TiN(111), changing how the surface is ended"], "definition": "The energy of the slab with one adsorbate, less those of the relaxed clean slab and the free adsorbate, so that a negative one means binding. It has no zero-point, thermal or spin–orbit term.", "slab": "The slab was cut from the bulk crystal, with 7 atomic layers, of which 4 are Ti. The lowest 3 are held at the bulk's places. A held layer of O covers its back. Its cell has 48 Ti, 48 N, 12 H and 12 O, and one adsorbate on one side, which is 1.08 per nm².", "structures": "A value beyond DFT is from single points on r²SCAN+rVV10's lattice and structures, and not at its own minimum. The structure with the adsorbate is the lowest found in which it stays whole, from poses that learned potentials proposed. Its Zr is bonded to 3 N of the surface, in a hollow with no atom of the next layer beneath it. It accepts 5 hydrogen bonds.", "methods": {"RPA": "Exact exchange and the RPA's correlation on PBEsol's orbitals, with PAW, cutoffs of 570 eV for the orbitals and 200 eV for the response, and the DFT code's own corrections for that cutoff and for the mesh. It takes the whole slab, without spin, in a cell 26 Å high, with a shifted 2×2 mesh, and the free adsorbate in a box. The slab has Fermi–Dirac smearing of 0.1 eV.", "the functionals": "Plane-wave PAW DFT, with a dipole correction and Gaussian smearing of 0.2 eV, extrapolated to none. r²SCAN+rVV10 relaxed the slabs at a cutoff of 570 eV with a shifted 2×2 mesh, and their energies are single points with a shifted 3×3 mesh. rev-vdW-DF2 and vdW-DF2 each relaxed the lowest structure and its references again, with no search of its own (so a looser form may be lower in it) and with the slab scaled to its own lattice, at 510 eV (570 for vdW-DF2). The free adsorbate is in a box, at Γ with 0.01 eV of smearing. The DFT code's cutoffs are the middle of a smooth edge, and its single points have its search for lower electronic states. The slab's runs have no spin."}, "known_errors": {"beyond DFT": "This sort of face and adsorbate is unchecked against measurements. In tests of convergence alone, a finer mesh or a higher response cutoff moved the RPA by 0.01 eV (1%) on average.", "the functionals": "This sort of face wasn't checked against measurements. On others r²SCAN+rVV10 mostly bound small adsorbates too strongly, with mean errors of 23% for atoms, radicals and CO on bare metals, 31% for other molecules there and 41% on bare conducting compounds. Against the RPA on its own structures, on Cu, Ru, Mo and TiN, r²SCAN+rVV10 bound molecules more strongly by 0.42 eV on average (44%, in 38 cases), and atoms and radicals by 0.45 eV (12%, in 17). rev-vdW-DF2 did so by 21% and 13%. In 70 random cases, two searches that were at least as thorough as this one differed by over 0.05 eV in five (by up to 1.2 eV, or about 50%), and in a sixth only one of them found a minimum with the molecule whole. So a lower structure is missed in a few per cent or more. In 25 cases, 1.3 to 2 times the area moved the energy by 0.02 eV on average (1%), and 0.19 at most. On ten metallic faces two more held layers moved CO's and O's energies by 0.06 eV on average (2%), and by 0.13 at most."}, "notes": ["The full, ordered layer is an idealised ending."], "adsorption_energy_eV": {"RPA": -1.44, "r²SCAN+rVV10": -1.66, "rev-vdW-DF2": -1.42, "vdW-DF2": -0.67}, "agreement": "All the methods agree on the sign.", "structure": {"about": "In Å, from the slab's nearest atom, with z along the outward normal.", "cell_ang": [[10.347, 0.0, 0.0], [-5.174, 8.961, 0.0], [0.0, 0.0, 31.0]], "adsorbate": ["Zr -1.33 -1.73 0.98", "Cl -1.98 -3.92 1.94", "Cl 0.87 -2.35 1.93", "Cl -0.74 0.50 1.97", "Cl -3.54 -1.03 1.96"], "nearest_atoms_of_the_slab": ["H 0.00 0.00 0.00", "H -3.50 -2.02 0.01", "H -2.81 -4.93 0.15", "H 2.16 -2.06 0.15", "N -0.33 -0.60 -0.77", "N -2.82 -2.03 -0.77", "H -0.10 -3.86 0.12", "H -0.32 2.36 0.16", "H -5.40 -0.58 0.16", "N -0.32 -3.49 -0.81", "H -2.89 0.93 0.17", "N -2.89 -5.03 -0.87", "N 2.30 -2.03 -0.87", "Ti -2.04 -0.51 -1.94", "N -5.46 -0.55 -0.86", "N -0.30 2.43 -0.86", "Ti 0.57 -2.04 -1.92", "Ti -2.02 -3.54 -1.92", "H 2.28 -5.02 0.17", "N -2.89 0.96 -0.85", "H 2.25 0.96 0.17", "H -0.31 -6.51 0.17", "H -5.48 -3.50 0.17"]}, "run_times": ["the RPA on PBEsol's orbitals, in the DFT code, 2 runs (120 to 125 atoms): 188 to 204 s each on one H200.", "the RPA on PBEsol's orbitals, for the free adsorbate, in the DFT code (5 atoms): 24 s on one H200."]}